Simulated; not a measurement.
{"formula": "Hf2Pd3Au4", "space_group": "C2/m", "property": "Bader charges", "method": {"name": "r²SCAN, with Bader's analysis of the density", "program": "our DFT code", "known_error": "In our tests on over 100 crystals, our DFT code's and VASP's mean charges of an element differed by 0.01 e in the median, and by about 0.3 e at most, in perchlorates, where our DFT code's match a calculation with all the electrons."}, "notes": ["Sites are numbered by element in the order of the structure's list, and are given only where an element's atoms differ by 0.05 e or more.", "A Bader charge is not an oxidation state: in a salt it's usually smaller, and in an alloy it also counts how the atoms share the space.", "Our own script averages the atoms' charges, and gives any maximum of the density on a bond between two like atoms of a non-metal or metalloid to those atoms.", "Electrons between the atoms, as in an electride, count as an atom's unless the density has a maximum there.", "The values leave out spin–orbit coupling."], "values": {"mean_charges_e": {"Hf": 1.91, "Pd": -0.45, "Au": -0.62}, "charges_of_unlike_sites_e": {"Au1": -0.57, "Au2": -0.67}, "mean_basin_volumes_Å3": {"Hf": 12.5, "Pd": 16.9, "Au": 19.1}}, "structure": {"cell": {"a": 9.342, "b": 3.992, "c": 8.745, "beta": 110.97}, "sites": [["Hf", "4i", 0.3295, 0, 0.7685], ["Pd", "2a", 0, 0, 0], ["Pd", "4i", 0.3283, 0, 0.4391], ["Au", "4i", 0.0034, 0, 0.3341], ["Au", "4i", 0.3346, 0, 0.1096]], "relaxed_in": "r²SCAN", "starting_structure": "a calculated one from the Alexandria database"}, "ground_state": {"method": "r²SCAN", "program": "our DFT code", "energy_above_hull_meV_per_atom": 5, "magnetic_order": "none"}, "run_times": {"this_property": ["Our DFT code, r²SCAN single point with Bader charges (9 atoms, 675 k-points): 20 s on 16 vCPUs (AMD EPYC)."]}}